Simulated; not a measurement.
{"formula": "C2H9N4NaO3S", "space_group": "P-1", "property": "large polarons", "method": {"name": "r²SCAN+rVV10, by Fröhlich's model and Feynman's solution of it, from the band masses, the Born charges and the vibrations at Γ, with the response to a field in r²SCAN", "program": "dft", "known_error": "In our tests on six simple semiconductors and halides, the electrons' coupling lay within 20% of the value that follows from measurements in five (listed by Devreese, arXiv:cond-mat/0004497) and was half of it in CuCl (whose measured phonon we took from memory), and holes, edges of d or f bands and compounds of Pb, Bi or Po weren't tested."}, "notes": ["Masses are in electron masses, at the polar phonons' energy from each band edge, and α is the Fröhlich coupling. The model leaves out short-range forces, which can trap a carrier whatever its α.", "Here k is in the reciprocal vectors of the cell that is given.", "The remaining notes are on the crystal's structure and ground state.", "The gap in r²SCAN+rVV10 is typically 20 to 30% too narrow, by our tests."], "structure": {"cell": {"a": 6.281, "b": 6.847, "c": 9.462, "alpha": 104.78, "beta": 95.85, "gamma": 97.24}, "sites": [["Na", "2i", 0.2335, 0.3918, 0.0243], ["C", "2i", 0.2591, 0.6594, 0.5324], ["C", "2i", 0.3096, 0.0354, 0.6666], ["O", "2i", 0.1056, 0.2652, 0.2092], ["O", "2i", 0.1254, 0.7196, 0.114], ["O", "2i", 0.4021, 0.5498, 0.857], ["N", "2i", 0.218, 0.9423, 0.4253], ["N", "2i", 0.2388, 0.139, 0.4722], ["N", "2i", 0.2626, 0.8742, 0.5442], ["N", "2i", 0.2952, 0.203, 0.6191], ["H", "2i", -0.0311, 0.1713, 0.1764], ["H", "2i", 0.1314, 0.7794, 0.2198], ["H", "2i", 0.1419, 0.6101, 0.5987], ["H", "2i", 0.1698, 0.2273, 0.2945], ["H", "2i", 0.2143, 0.5755, 0.4167], ["H", "2i", 0.2494, 0.8015, 0.0922], ["H", "2i", 0.3617, 0.4444, 0.7622], ["H", "2i", 0.3825, 0.6801, 0.8378], ["H", "2i", 0.4198, 0.6354, 0.573], ["S", "2i", 0.371, 0.0199, 0.8425]], "relaxed_in": "r²SCAN+rVV10", "starting_structure": "a measured one from the Crystallography Open Database"}, "values": {"electron_frohlich_coupling": 8.85, "electron_polaron_binding_meV": null, "electron_polaron_mass_m_e": null, "hole_frohlich_coupling": null, "hole_polaron_binding_meV": null, "hole_polaron_mass_m_e": null, "mean_longitudinal_polar_phonon_meV": 41}, "ground_state": {"method": "r²SCAN+rVV10", "program": "dft", "energy_above_hull_meV_per_atom": 165, "magnetic_order": "none"}, "notes_on_the_results": {"notes": ["ε∞ is 2.54 and ε₀ is 4.20, and 1/ε∞ − 1/ε₀, as a mean over directions, is 0.156. The longitudinal polar modes that screen most lie between 15 and 97 meV. One mean stands for them only roughly.", "Electrons, at the zone-boundary point k = (0, 0, 0.5): the conductivity mass is 8.8, and α uses ⟨√m⟩² = 8.1. Summed over the polar modes, α is 8.85, and with a mean phonon of 41 meV the length √(ħ/2mω) is 3.4 Å. The polaron is bound by 459 meV, and its mass is 680. With the band's anisotropy, the coupling adds to the polaron's mass, to first order, as α = 10.93 would in a round band. By direction and band, the masses run from about 3.4 to 19 or more, so one mass stands for them only roughly. The polaron's binding and mass count as no value, since so strongly coupled a carrier may well trap itself and hop, which a large polaron's model doesn't describe. Many carriers would lie further from the edge than the band was followed, so the conductivity mass and the polaron's mass are rough.", "Holes, at the zone-boundary point k = (0, 0.5, 0): the conductivity mass is 5.6, and α uses ⟨√m⟩² = 11. Summed over the polar modes, α is 10.28, and with a mean phonon of 41 meV the length √(ħ/2mω) is 2.9 Å. The polaron is bound by 583 meV, and its mass is 2700. With the band's anisotropy, the coupling adds to the polaron's mass, to first order, as α = 18.49 would in a round band. By direction and band, the masses run from about 1.8 to 340 or more, so one mass stands for them only roughly. The polaron's binding and mass are unsure, since so strongly coupled a carrier may well trap itself and hop, which a large polaron's model doesn't describe. Many carriers would lie further from the edge than the band was followed, so the conductivity mass and the polaron's mass are rough. None of these numbers for the holes counts as a value, since in r²SCAN+rVV10 another valley at a point near k = (−0.11, 0.3, 0.21), or a flat stretch of the band, lies within 0.05 eV of their edge, and the model leaves that out.", "Each band within 0.12 eV of an edge is calculated out to 0.4 Å⁻¹ from it, and interpolated smoothly between the calculated directions. The conductivity mass is from the carriers' mean squared speed in those bands, by Boltzmann's weights. Their kT is set to two fifths of the phonons' energy, so that a parabolic band's current would be carried at that energy.", "For the coupling and the range of masses, a band is taken as a parabola in each direction, which understates α and the polaron's mass where it flattens further out. Where it doesn't reach the phonons' energy, the parabola is fitted where it comes nearest to that, and is rough. In the coupling, a split-off band counts by its Boltzmann factor at 300 K, or is left out if it's over 0.04 eV away and flat in some direction. A polaron's mass is the conductivity mass times the factor that Feynman's whole solution gives for the ellipsoid that best fits its band.", "The remaining notes are on the crystal's structure and ground state.", "Its volume ends 7% smaller than in the measured structure from which it began. The calculation leaves out thermal and zero-point expansion."]}, "run_times": {"this_property": ["r²SCAN+rVV10 finite-difference Γ-point phonons with their ground state (40 atoms, 30 k-points): 15 min on 16 vCPUs (Intel Xeon).", "r²SCAN DFPT permittivity and Born charges with their ground state (40 atoms, 30 k-points, further k-points of its own for the field's response): 24 s on 16 vCPUs (Intel Xeon).", "r²SCAN+rVV10 single point with band energies, 4 runs (40 atoms, 30 k-points): from 9 s (bands at 15 k-points) to 25 s (bands at 189 k-points) on 16 vCPUs (Intel Xeon), summing to 68 s.", "Together these used 4.4 vCPU-hours."]}}